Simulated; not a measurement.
{"formula": "Ba2Au4Ga3Sn", "space_group": "P-4m2", "property": "optical response and colour of a metal", "method": {"name": "r²SCAN", "program": "dft", "known_error": "In our tests on 21 metals, its reflectance near 633 nm missed the measured one by 4 percentage points in the median, but by 19 to 28 in copper, TiN and AuAl₂, and in an earlier test by 38 in VN."}, "notes": ["The spectrum is that of independent particles, without local fields or spin–orbit coupling. The free electrons' damping isn't calculated, but taken as 0.1 eV. The transitions between bands are smeared by 0.1 eV, and their lifetimes, which would smooth peaks and dips, are left out.", "A reflectance is a flat surface's at normal incidence, and the colour is that of its mirror reflection in daylight. They and ε are means over polarisations. The film is free-standing and has that mean ε, and the sunlight is AM1.5G. The sphere is far smaller than the wavelength, and a value for a range is a mean over photon energy.", "r²SCAN puts the filled d bands of Au too high, so any transitions from them begin too low, in a true metal by some tenths of an eV.", "The lowest plasmon is taken as the first energy at which ε₁ rises through zero with an ε₂ under 2, or under 5 if that zero is sharp. The strongest peak of energy loss can lie far higher. Over 8 eV ε₁ often grazes zero, so the plasmon can be many eV wide, and another zero could have counted. Its energy hasn't been tested against measurement."], "structure": {"cell": {"a": 4.735, "c": 10.565}, "sites": [["Ba", "2g", 0, 0.5, 0.245], ["Au", "1a", 0, 0, 0], ["Au", "1b", 0.5, 0.5, 0], ["Au", "2g", 0, 0.5, 0.6382], ["Ga", "1c", 0.5, 0.5, 0.5], ["Ga", "2g", 0, 0.5, 0.8868], ["Sn", "1d", 0, 0, 0.5]], "relaxed_in": "r²SCAN", "starting_structure": "a calculated one from the Alexandria database"}, "values": {"unscreened_plasma_energy_of_free_electrons_eV": 4.32, "least_unscreened_plasma_energy_over_polarisations_eV": 2.99, "polarisation_of_plasmon_and_onset": "across c", "lowest_plasmon_eV": 10.88, "interband_onset_eV": null, "reflectance_percent": {"450 nm": 61, "550 nm": 66, "633 nm": 67, "650 nm": 66}, "permittivity_at_633_nm": {"ε1": -12, "ε2": 22}, "interband_ε2": {"0.5 eV": 61, "0.75 eV": 49, "1 eV": 32, "1.25 eV": 28, "1.5 eV": 25, "2 eV": 20, "3 eV": 6.4, "5 eV": 6.4}, "plasmonic_quality_−ε1/ε2_at_633_nm": 0.54, "colour_CIELAB": {"L*": 85, "a*": -1, "b*": 5, "C*": 5}, "sunlight_absorbed_by_an_opaque_piece_percent": 36, "daylight_through_a_10_nm_film_percent": 26, "width_of_hyperbolic_range_eV": 0.0, "absorption_of_a_small_sphere_in_water_um2_per_um3": {"400 to 700 nm": 23, "700 to 1350 nm": 5.0}, "mean_interband_ε2_from_800_to_2500_nm": 36}, "ground_state": {"method": "r²SCAN", "program": "dft", "energy_above_hull_meV_per_atom": 3, "magnetic_order": "none"}, "notes_on_the_results": {"notes": ["The free electrons' plasma energy is 4.32 eV (4.9 across c and 3.0 along c). The plasmon is given for light polarised across c, where the crystal conducts best. That polarisation's ε₁ first rises through zero at 4.78 eV, but with an ε₂ of 5.5 that is too damped to count as a plasmon. The lowest zero that is sharp, or has little loss, is the plasmon at 10.88 eV.", "Up to 8 eV, the mean ε₂ of the transitions between bands has a local peak of 6.4 at 5.0 eV. For light polarised across c, the ε₂ of the transitions between bands is already over 1 at 0.3 eV, the lowest energy that is looked at, so no onset is given. A clear window, in which it stays under 1 just above the plasmon, is looked for only where the plasmon lies under 5 eV.", "At 633 nm, depending on the polarisation, it reflects 69% across c and 63% along c, a contrast of 6 points.", "Between 0.5 and 5 eV, a small sphere of it in water absorbs with its most prominent peak at 3.88 eV, where its cross-section for each volume is 67 μm² per μm³ and ε is −2.0 + 4.6i for the polarisation that absorbs most. The sphere's plasmon needs ε₁ near −3.5 and a small ε₂.", "From 3.12 eV to 4.39 eV, ε₁ is negative for one polarisation and positive for another, and that is the widest of several such stretches. But to count as hyperbolic it has to be larger in size than ε₂ in both, and no such range is 0.05 eV wide. Within that stretch it comes nearest at 3.96 eV, where ε is −1.6 + 4.5i across c and 2.2 + 6.5i along c."]}, "run_times": {"this_property": ["r²SCAN single point with independent-particle optics (10 atoms, 256 k-points, 128-point k-mesh for the optics, 155 bands, k·p interpolation between the k-points): 2.0 min on 4 vCPUs (AMD EPYC)."]}}